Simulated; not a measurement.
{"formula": "AgIn3As2S2", "space_group": "P-4m2", "property": "electronic permittivity and Born charges", "method": {"name": "HSE06 perturbation theory, with the ions held, on the structure from r²SCAN+rVV10", "program": "dft", "known_error": "In our tests of HSE06 on 19 crystals without moments, the electronic permittivity was typically 2% from the measured one, and at worst 35% too low."}, "notes": ["The structure's stability wasn't tested in HSE06.", "The remaining notes are on the crystal's structure and ground state.", "r²SCAN+rVV10 puts Cu's and Ag's filled d levels too high, so such a compound's gap is typically 0.6 to 1.1 eV too narrow, and can close."], "caution": "Some of these results are doubtful; see the notes after them.", "structure": {"cell": {"a": 4.205, "c": 11.831}, "sites": [["Ag", "1a", 0, 0, 0], ["In", "1d", 0, 0, 0.5], ["In", "2f", 0.5, 0.5, 0.2386], ["As", "2g", 0, 0.5, 0.3689], ["S", "2g", 0, 0.5, 0.8788]], "relaxed_in": "r²SCAN+rVV10", "starting_structure": "a calculated one, made by putting other elements into a structure from the Materials Project or the Crystallography Open Database and relaxing it with the learned potential PET-OMat"}, "values": {"electronic_permittivity": null, "refractive_index": null, "principal_refractive_indices": null, "birefringence": null, "reflectance_below_the_gap": null, "electronic_polarisability_Å3_per_formula_unit": null, "electronic_permittivity_tensor": null, "born_charges_e": null}, "ground_state": {"method": "r²SCAN+rVV10", "program": "dft", "energy_above_hull_meV_per_atom": 42, "magnetic_order": "none"}, "notes_on_the_results": {"notes": ["The numbers that follow are only as calculated, and are too unsure to count as results. The response to a field didn't converge with the k-points of our usual mesh, and no finer one was run.", "Electronic permittivity ε∞, with the ions held: 8.25 in the plane of a and b and 7.43 along c, with a mean of 7.97. Well below the gap and above the vibrations, the mean gives a refractive index of 2.824, and the birefringence is 0.146, with the lower index for a field along c.", "Born charges in e, as means over directions: Ag +1.35 (principal values +1.21, +1.21 and +1.62), In1 +2.22 (principal values +1.88, +2.39 and +2.39), In2 +2.78 (principal values +2.45, +2.92 and +2.98), As −2.15 (principal values −2.41, −2.11 and −1.92), S −2.42 (principal values −3.19, −2.28 and −1.79).", "Where the gap without exact exchange is narrow or closed, as it is here, HSE06's electronic permittivity can be far off."]}, "run_times": {"this_property": ["HSE06 single point (8 atoms, 36 k-points): 13 s on 16 vCPUs (AMD EPYC).", "HSE06 DFPT permittivity and Born charges with their ground state (8 atoms, 36 k-points): 7.3 min on 16 vCPUs (AMD EPYC).", "Together these used 2.0 vCPU-hours."]}}